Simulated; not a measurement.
{"formula": "C5H5BBrNO2", "space_group": "P2_1/c", "property": "relaxed structure and formation energy", "method": {"name": "r²SCAN+rVV10", "program": "dft", "known_error": "On molecular and organic crystals with hydrogen in our tests, none with a Hubbard U, it put 14 formation energies 0.1 eV per atom below their measured enthalpies, and made volumes 5% too small, on average. Its competing phases and elements may have used any of our builds. Put on one zero, their energies agreed within 0.13 meV per atom in nine of ten, but about one magnetic run in fifty ended in another state."}, "notes": ["The hull is built from a list of measured and predicted phases of these elements, in the same method. Most of those were relaxed by a learned potential and then loosely by DFT, which in a few left the potential's cell as it was.", "The formation energy leaves out zero-point energy, which matters with so much hydrogen.", "The cohesive energy is relative to free atoms, and not to free molecules.", "An organic compound can lie far above the hull and still keep, since its bonds change only over high barriers.", "The groups are judged by their atoms' distances, and leave out bonds to metals.", "A label such as C1 counts that element's sites, in the structure's order.", "Our list of phases has no other structure of this formula, so none was compared.", "In a crystal of molecules, the gap in r²SCAN+rVV10 was typically 35 to 45% narrower than by G₀W₀ in our tests."], "caution": "Some of these results are doubtful; see the notes after them.", "structure": {"cell": {"a": 7.008, "b": 6.936, "c": 13.747, "beta": 98.91}, "sites": [["C", "4e", 0.1334, 0.0101, 0.3219], ["C", "4e", 0.1753, 0.5474, 0.9198], ["C", "4e", 0.2854, 0.0812, 0.484], ["C", "4e", 0.2998, 0.2085, 0.8502], ["C", "4e", 0.3498, 0.2537, 0.4498], ["H", "4e", 0.0493, 0.5805, 0.7668], ["H", "4e", 0.0922, 0.1857, 0.1649], ["H", "4e", 0.1316, 0.5727, 0.5672], ["H", "4e", 0.3212, 0.0453, 0.5616], ["H", "4e", 0.4366, 0.1468, 0.9983], ["B", "4e", 0.105, 0.7454, 0.9571], ["O", "4e", 0.0309, 0.142, 0.0984], ["O", "4e", 0.1848, 0.6959, 0.5484], ["N", "4e", 0.1932, 0.1764, 0.2873], ["Br", "4e", 0.3904, 0.5205, 0.2957]], "relaxed_in": "r²SCAN+rVV10", "before_relaxation": {"source": "a measured one from the Crystallography Open Database", "space_group": "P2_1/c", "cell": {"a": 7.499, "b": 6.918, "c": 13.825, "beta": 96.57}, "sites": [["C", "4e", 0.1266, 0.0189, 0.3213], ["C", "4e", 0.1728, 0.5463, 0.9157], ["C", "4e", 0.2884, 0.0739, 0.4753], ["C", "4e", 0.2991, 0.2123, 0.8445], ["C", "4e", 0.3526, 0.242, 0.4395], ["H", "4e", 0.048, 0.5564, 0.7803], ["H", "4e", 0.0675, 0.2074, 0.1459], ["H", "4e", 0.1277, 0.5983, 0.558], ["H", "4e", 0.3221, 0.0395, 0.5398], ["H", "4e", 0.43, 0.1779, 0.9787], ["B", "4e", 0.1027, 0.7441, 0.9542], ["O", "4e", 0.0286, 0.1495, 0.0962], ["O", "4e", 0.1807, 0.6942, 0.5413], ["N", "4e", 0.1874, 0.1833, 0.2849], ["Br", "4e", 0.3872, 0.5158, 0.2898]]}}, "values": {"formation_energy_eV_per_atom": -0.467, "energy_above_hull_meV_per_atom": 316, "cohesive_energy_eV_per_atom": 5.03, "band_gap_eV": 3.73, "gap_is_direct": true, "least_direct_gap_eV": 3.73, "density_g_per_cm3": 2.03, "volume_Å3_per_atom": 11.0, "magnetic_order": "none", "covalent_groups_of_non_metals_per_formula_unit": {"C5H5BBrNO2": 1}, "dimensions_of_bonding": 0, "is_polar": false, "nearest_neighbours_Å": {"H–O": 0.98, "C–H": 1.08, "C–N": 1.32, "B–O": 1.35, "C–C": 1.39, "C–Br": 1.91}, "neighbours": {"C1": "1 H at 1.09 Å, 1 N at 1.34 Å and 1 C at 1.39 Å (N–C–C 124°)", "C2": "2 C at 1.39 and 1.40 Å (116° apart) and 1 B at 1.57 Å", "C3 and C5": "1 H at 1.08 to 1.09 Å and 2 C at 1.39 to 1.40 Å (C–C–C 117 to 121°)", "C4": "1 N at 1.32 Å, 1 C at 1.39 Å (N–C–C 124°) and 1 Br at 1.91 Å", "H1, H4 and H5": "1 C at 1.08 to 1.09 Å", "H2": "1 O at 1.00 Å, facing 1 N at 1.72 Å (O–H···N 160°)", "H3": "1 O at 0.98 Å, facing 1 O at 1.73 Å (O–H···O 178°)", "B": "2 O at 1.35 and 1.37 Å (120° apart) and 1 C at 1.57 Å", "O1 and O2": "1 H at 0.98 to 1.00 Å and 1 B at 1.35 to 1.37 Å", "N": "2 C at 1.32 and 1.34 Å (118° apart)", "Br": "1 C at 1.91 Å"}, "lowest_mixture_of_other_formulas": [{"formula": "NH4Br", "space_group": "P-43m", "share_of_atoms": 0.4, "formation_energy_eV_per_atom": -0.6, "structure_is_from": "the Materials Project"}, {"formula": "C", "share_of_atoms": 0.333}, {"formula": "HBO2", "space_group": "P2_1/c", "share_of_atoms": 0.267, "formation_energy_eV_per_atom": -2.038, "structure_is_from": "the Materials Project"}], "energy_above_that_mixture_meV_per_atom": 316}, "measured": ["The calculation began from the structure of COD 2013131 (doi:10.1107/S0108270103000908).", "Measured: volume 11.58 Å³/atom (120 K, diffraction)."], "notes_on_the_results": {"notes": ["DFT reaches this structure both by itself and after a learned potential has taken the relaxation's first steps. No distortion of lower symmetry was looked for, except any that an order of spins or orbitals brings, so the crystal may be unstable against one.", "Its volume ends 7% smaller and its cell's a ends 7% shorter than in the measured structure from which it began. The calculation leaves out thermal and zero-point expansion.", "The strongest bonds, judged by their lengths, form separate C₅H₅BO₂NBr groups, and the shortest contact between those is H–N at 1.72 Å. Between atoms other than H it is O–N at 2.68 Å.", "The formation energy is relative to graphite, H₂ molecules, α-rhombohedral B, O₂ molecules, N₂ molecules and solid Br₂.", "No moments survive from a start with parallel spins.", "The band gap is direct, at the zone-boundary point k = (0.5, 0, 0). Here k is in the reciprocal axes of the conventional cell."]}, "run_times": {"relaxation_and_ground_state": ["The learned potential PET-MAD, first guess at the structure, which DFT may not use (60 atoms): 37 s on 4 vCPUs (AMD EPYC).", "r²SCAN+rVV10 single point, 2 runs (60 atoms, 18 k-points, spin-polarised): 23 to 29 s each on 16 vCPUs (Intel Xeon).", "r²SCAN+rVV10 relaxation, 5 runs (60 atoms): from 6 s (18 k-points, 2 steps) to 40 s (18 k-points, 14 steps) on 16 vCPUs, summing to 1.9 min.", "r²SCAN+rVV10 single point with band energies, 3 runs (60 atoms, 18 k-points): from 12 s (bands at 66 k-points) to 23 s (bands at 10 k-points) on 16 vCPUs, summing to 51 s.", "Together these used 60 vCPU-minutes."]}}